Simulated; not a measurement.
{"formula": "SrYIn2", "space_group": "P4/mmm", "property": "orbital make-up of the electronic states", "method": {"name": "r²SCAN, with Löwdin's projections of the states", "program": "our DFT code", "known_error": "In our tests on 61 crystals, our DFT code and VASP agreed within 0.05 eV on a centre and 1 point on a share nine times in ten, but another choice of orbitals often changes a share by 10 to 60% of itself, and typically moves a centre by 0.1 eV, or by 0.3 for an early metal's d and 0.7 for a metal's p."}, "notes": ["Our DFT code projects the states on free atoms' orbitals, made orthogonal by Löwdin's method, and our own script averages over energy, so counts and shares are approximate.", "A shell's centre is the mean energy of the middle 80% of its filled states, over all its element's atoms, and its marks are the means around their 10% and 90% points. Its count includes its share of the bonds, so a formally empty shell has one too.", "Energies are from the Fermi level, and states are counted down to −17 eV. A shell may have gaps between its marks, so its centre is a mean and needn't be a level. Weight in a distant band can pull a mark far out, and the centre too.", "Densities of states are of both spins, and are converged to about 5%, except beside narrow peaks and in dips. Those at the Fermi level are averaged over about 0.1 eV, so beside a steep edge they take in its tail.", "The rest of the states lies in shells that aren't named, such as most elements' outer s, or in no orbital, as between the atoms. Most metals' empty p shells aren't projected on, so their neighbours' counts and shares take in part of that weight.", "The empty d shell of Sr is projected on for the shares, and not for the counts.", "The d shells of Sr and Y are wide enough to take in part of the neighbours' states, so their weight in the filled states and at the Fermi level can be too high.", "These states are calculated without spin–orbit coupling, which would split In 5p."], "caution": "The crystal's structure or ground state is in some doubt; see the notes after the results.", "structure": {"cell": {"a": 5.565, "c": 3.803}, "sites": [["Sr", "1a", 0, 0, 0], ["Y", "1c", 0.5, 0.5, 0], ["In", "2e", 0, 0.5, 0.5]], "relaxed_in": "r²SCAN", "starting_structure": "a calculated one from the Alexandria database"}, "values": {"filled_shells": {"Y 4d": {"electrons_per_atom": 2.0, "centre_eV": -1.84, "lower_mark_eV": -5.3, "upper_mark_eV": -0.2}, "In 5s": {"electrons_per_atom": 1.4, "centre_eV": -5.48, "lower_mark_eV": -6.7, "upper_mark_eV": -3.0}, "In 5p": {"electrons_per_atom": 2.5, "centre_eV": -1.66, "lower_mark_eV": -4.3, "upper_mark_eV": -0.4}}, "states_at_the_fermi_level_per_eV_per_atom": 0.57, "mean_states_per_eV_per_atom_in_ranges_from_the_fermi_level": {"−1.5 to 0 eV": 0.59, "−0.3 to 0 eV": 0.6, "0 to 0.3 eV": 0.49, "0 to 1.5 eV": 0.77}, "shares_at_the_fermi_level_percent": {"Y 4d": 40, "In 5p": 35, "Sr 4d": 17, "In 5s": 4, "the rest": 4}, "states_at_the_fermi_level_per_eV_per_atom_of_its_element": {"Sr 4d": 0.39, "Y 4d": 0.92, "In 5s": 0.047, "In 5p": 0.4}}, "ground_state": {"method": "r²SCAN", "program": "our DFT code", "energy_above_hull_meV_per_atom": 73, "magnetic_order": "none"}, "notes_on_the_results": {"notes": ["Within 1.5 eV of the Fermi level the density of states, per eV and atom and averaged over about 0.1 eV, is highest (1.38) at +1.45 eV. Within 1.5 eV of the Fermi level it is lowest (0.42) at −0.80 eV.", "The remaining notes are on the crystal's structure and ground state.", "The crystal's relaxation began in space group Cmmm with 4 atoms in the primitive cell, and ended within 0.03 Å of the higher symmetry of space group P4/mmm.", "Another structure of this formula, one from Alexandria in space group P4/mmm too but with its atoms arranged differently, lies 55 meV per atom below the crystal."]}, "run_times": {"this_property": ["Our DFT code, r²SCAN single point with density of states, 2 runs (4 atoms, 441 k-points, 2,448-point k-mesh for the density of states): 47 to 70 s each on 4 vCPUs (Intel Xeon).", "Of these, the runs added for the analysis of the shells (methods run: r²SCAN) used 3.1 vCPU-minutes.", "Of these, the runs added for the analysis of the Fermi level (methods run: r²SCAN) used 4.7 vCPU-minutes.", "A calculation may also rest on runs that weren't added for it."]}}